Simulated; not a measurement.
{"formula": "Cr2Ni3B6", "space_group": "Amm2", "property": "relaxed structure and formation energy", "method": {"name": "r²SCAN", "program": "dft", "known_error": "On magnetic metals in our tests, it missed measured formation enthalpies by 0.08 eV per atom and volumes by 2% on average. Its competing phases and elements may have used any of our builds. Put on one zero, their energies agreed within 0.13 meV per atom in nine of ten, but about one magnetic run in fifty ended in another state."}, "notes": ["A learned potential took the relaxation's first steps, and DFT finished it. No distortion of lower symmetry was looked for, except any that an order of spins or orbitals brings, so the crystal may be unstable against one.", "The hull is built from a list of measured and predicted phases of these elements, in the same method. Most of those were relaxed by a learned potential and then loosely by DFT, which in a few left the potential's cell as it was.", "In our tests the cohesive energies of 22 transition metals missed by 0.4 eV per atom on average, and a compound carries its elements' errors in proportion.", "The states at the Fermi level are averaged over about 0.1 eV.", "A label such as Cr1 counts that element's sites, in the structure's order.", "Our list of phases has no other structure of this formula, so none was compared.", "The relaxed crystal is itself among the listed phases, one from the Materials Project.", "r²SCAN puts the magnetic metals Cr, Fe and Co too low in energy beside many of their compounds, so one that has been made can seem unstable, most of all where that element is among its competing phases. In our tests, the formation energies of CoSb, Co₂P, Zr₂Co, HfCo₂, FeGe, FeSi and Cr₃Si lay about 0.1 to 0.2 eV per atom above measured ones, but those of Pt's alloys with Cr or Fe (CrPt₃, FePt, FePt₃ and Fe₃Pt) lay about as far below.", "r²SCAN can give a metal moments that are too large, or that the real one lacks, and can choose the wrong order."], "structure": {"cell": {"a": 2.943, "b": 2.948, "c": 19.93}, "sites": [["Cr", "2a", 0, 0, 0], ["Cr", "2a", 0, 0, 0.3828], ["Ni", "2a", 0, 0, 0.6189], ["Ni", "2b", 0.5, 0, 0.1945], ["Ni", "2b", 0.5, 0, 0.8003], ["B", "2a", 0, 0, 0.2749], ["B", "2a", 0, 0, 0.7237], ["B", "2b", 0.5, 0, 0.09], ["B", "2b", 0.5, 0, 0.4573], ["B", "2b", 0.5, 0, 0.5439], ["B", "2b", 0.5, 0, 0.9084]], "relaxed_in": "r²SCAN", "before_relaxation": {"source": "a calculated one from the Materials Project", "space_group": "Amm2", "cell": {"a": 2.942, "b": 2.959, "c": 20.129}, "sites": [["Cr", "2a", 0, 0, 0], ["Cr", "2a", 0, 0, 0.3836], ["Ni", "2a", 0, 0, 0.6176], ["Ni", "2b", 0.5, 0, 0.194], ["Ni", "2b", 0.5, 0, 0.8013], ["B", "2a", 0, 0, 0.2748], ["B", "2a", 0, 0, 0.7242], ["B", "2b", 0.5, 0, 0.0886], ["B", "2b", 0.5, 0, 0.4574], ["B", "2b", 0.5, 0, 0.5432], ["B", "2b", 0.5, 0, 0.9096]]}}, "values": {"formation_energy_eV_per_atom": -0.285, "energy_above_hull_meV_per_atom": 36, "cohesive_energy_eV_per_atom": 5.57, "band_gap_eV": 0.0, "states_at_fermi_level_per_eV_per_atom": 0.47, "unenhanced_sommerfeld_coefficient_mJ_per_K2_per_mol_of_atoms": 1.1, "density_g_per_cm3": 6.63, "volume_Å3_per_atom": 7.86, "magnetic_order": "ferrimagnetic", "kind_of_order_is_decided_in_this_method": true, "net_moment_μB_per_formula_unit": 0.17, "dimensions_of_bonding": 3, "is_polar": true, "nearest_neighbours_Å": {"B–B": 1.73, "Ni–B": 2.08, "Cr–B": 2.09}, "neighbours": {"Cr1": "12 B at 2.25 to 2.35 Å, 6 Cr (2 at 2.76, 2 at 2.94 and 2 at 2.95 Å) and 2 Ni at 2.79 Å", "Cr2": "7 B (2 at 2.09, 4 at 2.14 and 1 at 2.15 Å), 4 Ni at 2.65 Å and 6 Cr (2 at 2.76, 2 at 2.94 and 2 at 2.95 Å)", "Ni1": "7 B (1 at 2.09, 2 at 2.10 and 4 at 2.16 Å), 4 Ni at 2.57 Å and 2 Cr at 2.79 Å", "Ni2": "7 B (1 at 2.08, 4 at 2.16 and 2 at 2.18 Å) and 6 Ni at 2.57 Å", "Ni3": "7 B (2 at 2.12, 4 at 2.14 and 1 at 2.15 Å), 2 Ni at 2.57 Å and 4 Cr at 2.65 Å", "B1": "2 B at 1.79 Å (111° apart), 6 Ni (4 at 2.14 and 2 at 2.18 Å) and 1 Cr at 2.15 Å", "B2": "2 B at 1.79 Å (111° apart) and 7 Ni (1 at 2.09, 2 at 2.12 and 4 at 2.16 Å)", "B3": "2 B at 1.74 Å (116° apart), 5 Ni (1 at 2.08 and 4 at 2.16 Å) and 2 Cr at 2.32 Å", "B4": "3 B (1 at 1.73 and 2 at 1.77 Å) and 6 Cr (2 at 2.09 and 4 at 2.25 Å)", "B5": "3 B (1 at 1.73 and 2 at 1.74 Å), 2 Ni at 2.10 Å and 4 Cr at 2.26 Å", "B6": "2 B at 1.77 Å (113° apart), 6 Cr (4 at 2.14 and 2 at 2.35 Å) and 1 Ni at 2.15 Å"}, "lowest_mixture_of_other_formulas": [{"formula": "CrB2", "space_group": "P6/mmm", "share_of_atoms": 0.477, "formation_energy_eV_per_atom": -0.351, "structure_is_from": "the Materials Project"}, {"formula": "Ni4B3", "space_group": "Pnma", "share_of_atoms": 0.477, "formation_energy_eV_per_atom": -0.283, "structure_is_from": "the Materials Project"}, {"formula": "CrB", "space_group": "I4_1/amd", "share_of_atoms": 0.045, "formation_energy_eV_per_atom": -0.424, "structure_is_from": "the Materials Project"}], "energy_above_that_mixture_meV_per_atom": 36}, "notes_on_the_results": {"notes": ["The formation energy is relative to antiferromagnetic bcc Cr, ferromagnetic fcc Ni and α-rhombohedral B."]}, "run_times": {"relaxation_and_ground_state": ["The learned potential PET-OMat, first guess at the structure, which DFT may not use (11 atoms): 8 s on 4 vCPUs (Intel Xeon).", "r²SCAN single point (11 atoms, 112 k-points, spin-polarised): 2.6 min on 4 vCPUs (AMD EPYC).", "r²SCAN single point, 2 runs (22 atoms, spin-polarised, light settings): 42 s (400 k-points) and 2.2 min (360 k-points) on 16 vCPUs (AMD EPYC).", "r²SCAN relaxation, 7 runs: from 14 s (11 atoms, 560 k-points, 6 steps) to 2.8 min (22 atoms, 243 k-points, spin-polarised, 12 steps) on 16 vCPUs (AMD EPYC), summing to 8.9 min.", "r²SCAN single point (11 atoms, 630 k-points, light settings): 16 s on 4 vCPUs (AMD EPYC).", "r²SCAN single point, 26 runs: from 12 s (11 atoms, 720 k-points, spin-polarised, light settings) to 2.2 min (22 atoms, 810 k-points, spin-polarised) on 16 vCPUs (AMD EPYC), summing to 17 min.", "r²SCAN relaxation, with its SCF unconverged (11 atoms, 480 k-points, spin-polarised, 2 steps): 3.2 min on 16 vCPUs (AMD EPYC).", "r²SCAN relaxation (11 atoms, 480 k-points, spin-polarised, 10 steps): 11 min on 16 vCPUs (AMD EPYC).", "r²SCAN single point with band energies (22 atoms, 810 k-points, bands at 364 k-points, spin-polarised): 2.9 min on 16 vCPUs (AMD EPYC).", "Together these used 12 vCPU-hours."]}}